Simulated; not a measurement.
{"formula": "Mn2GaCr3Se8", "space_group": "R-3m", "property": "lattice thermal conductivity", "of": {"temperature_K": 300}, "method": {"name": "the phonons' Boltzmann equation with three-phonon, four-phonon and isotope scattering but none by spins, and wave-like tunnelling between branches, on forces from r²SCAN", "program": "The DFT code, phono3py 4.13 and FourPhonon 1.3, with our own scripts for the force constants", "known_error": "In our test of r²SCAN near 300 K on 44 crystals that are bonded in three dimensions, it lay typically 13% above single crystals' measured values and 50% above polycrystals', and one in ten was off by a factor of 2. None of those was a metal or a magnet, or held hydrogen."}, "notes": ["The crystal is taken as perfectly ordered, and any mixing of its elements on one kind of site, as in a solid solution, would usually lower the conductivity, and greatly if their masses differ widely.", "The conductivity is a mean over directions, for the perfect lattice as it is at 0 K, whether or not that survives to this temperature.", "The force constants were fitted to the forces in 46 randomly displaced supercells, with Born charges found by perturbation theory with PBEsol+U, on the crystal as relaxed in that, with a U of 2.8 eV on Cr and 3.9 eV on Mn.", "The forces are those of the antiferromagnetic state that was calculated, at 0 K. Heat that the spins carry is left out, and so is their scattering of phonons. That scattering would lower the lattice's part, above all where the spins are disordered. In our test at 300 K, MnF₂, MnO and MnTe, and NiO and Fe₂O₃ with a U, came out at 0.7 to 1.4 times their measured conductivities, but Cr₂O₃ at 3.4 times.", "The strongest bonds set the cubic forces' share, which says little of a loosely held atom.", "The carriers' medians are weighted by the heat that each mode carries, and that of the free path needn't be the product of the other two. These medians follow whichever modes still carry the heat, so more scattering can raise them.", "Branches are counted from the lowest at each wavevector.", "The phonons' mesh has 729 wavevectors, and a listed mode's share of the heat is that of all its equivalent wavevectors together. The modes nearest Γ also stand for the longer waves that the mesh misses, so their shares, and those of the lowest frequencies, depend on the mesh.", "Tunnelling between branches is in the conductivity, and is left out of the shares of the heat and of the medians.", "An element's sites are numbered in the order in which the structure lists them.", "The heat capacity and the diffusivity too are the vibrations' alone.", "Wavevectors q are in the reciprocal axes of the conventional cell.", "The remaining notes are on the crystal's structure and ground state.", "r²SCAN can choose the wrong magnetic order, or give one to a crystal that really has none."], "caution": "The crystal's structure or ground state is in some doubt; see the notes after the results.", "values": {"conductivity_W_per_m_K": 6.9, "conductivity_by_axis_W_per_m_K": {"a": 7.1, "b": 7.1, "c": 6.4}, "isotopically_pure_conductivity_W_per_m_K": 7.0, "conductivity_in_100_nm_grains_W_per_m_K": 3.5, "conductivity_by_axis_within_one_100_nm_grain_W_per_m_K": {"a": 3.5, "b": 3.5, "c": 3.3}, "frequency_below_which_heat_is_carried_in_100_nm_grains_cm-1": {"50%": 55, "90%": 139}, "percent_of_heat_by_the_lowest_three_branches_in_100_nm_grains": 67, "lattice_thermal_diffusivity_mm2_per_s": 3.8, "isochoric_heat_capacity_MJ_per_m3_K": 1.79, "heat_carriers": {"median_free_path_nm": 110, "median_speed_km_per_s": 2.4, "median_lifetime_ps": 37, "percent_of_heat_capacity_that_carries_half_the_heat": 0.65}, "frequency_below_which_heat_is_carried_cm-1": {"50%": 41, "90%": 108}, "percent_of_heat_by_frequency_cm-1": {"0 to 20": 11, "20 to 40": 36, "40 to 60": 29, "60 to 80": 6, "80 to 100": 5, "100 to 120": 4, "120 to 140": 2, "over 140": 5}, "percent_of_heat_by_branch": {"1": 21, "2": 35, "3": 26, "4": 1, "5": 2, "6": 2, "7 to 42": 13}, "modes_that_carry_the_most_heat": [{"branch": 3, "at": "q = (1/9, 0, 0)", "equivalent_wavevectors": 6, "frequency_cm-1": 27, "speed_km_per_s": 4.7, "lifetime_ps": 130, "percent_of_heat": 7.9}, {"branch": 2, "at": "q = (1/9, 0, 0)", "equivalent_wavevectors": 6, "frequency_cm-1": 14, "speed_km_per_s": 2.5, "lifetime_ps": 290, "percent_of_heat": 5.0}, {"branch": 2, "at": "q = (1/9, 0, 1/3)", "equivalent_wavevectors": 6, "frequency_cm-1": 22, "speed_km_per_s": 2.7, "lifetime_ps": 150, "percent_of_heat": 2.8}, {"branch": 1, "at": "q = (1/9, 0, 0)", "equivalent_wavevectors": 6, "frequency_cm-1": 12, "speed_km_per_s": 2.3, "lifetime_ps": 180, "percent_of_heat": 2.7}, {"branch": 2, "at": "q = (0, 1/9, 1/3)", "equivalent_wavevectors": 6, "frequency_cm-1": 21, "speed_km_per_s": 2.6, "lifetime_ps": 150, "percent_of_heat": 2.7}, {"branch": 3, "at": "q = (1/9, 1/9, 1/3)", "equivalent_wavevectors": 12, "frequency_cm-1": 51, "speed_km_per_s": 4.2, "lifetime_ps": 33, "percent_of_heat": 2.5}, {"branch": 3, "at": "q = (1/9, 0, 1/3)", "equivalent_wavevectors": 6, "frequency_cm-1": 38, "speed_km_per_s": 4.5, "lifetime_ps": 46, "percent_of_heat": 2.4}, {"branch": 1, "at": "q = (0, 1/9, 1/3)", "equivalent_wavevectors": 6, "frequency_cm-1": 21, "speed_km_per_s": 2.5, "lifetime_ps": 120, "percent_of_heat": 2.0}], "heat_capacity_weighted_anharmonic_linewidth_percent_of_frequency": 0.89, "cubic_forces_at_classical_thermal_displacements_percent_of_harmonic": 18, "four_phonon_percent_of_heat_carrying_phonons_scattering": 5, "tunnelling_percent_of_conductivity": 3}, "structure": {"cell": {"a": 7.552, "c": 18.51}, "sites": [["Mn", "6c", 0, 0, 0.3757], ["Ga", "3a", 0, 0, 0], ["Cr", "9d", 0.5, 0, 0.5], ["Se", "6c", 0, 0, 0.2387], ["Se", "18h", 0.1536, 0.8464, 0.0881]], "relaxed_in": "r²SCAN", "starting_structure": "a calculated one, made by putting other elements into a structure from the Materials Project or the Crystallography Open Database and relaxing it with the learned potential PET-OMat"}, "ground_state": {"method": "r²SCAN", "program": "dft", "energy_above_hull_meV_per_atom": 32, "magnetic_order": "antiferromagnetic"}, "notes_on_the_results": {"notes": ["The conductivity would be 6% higher without four-phonon scattering, and unchanged in the relaxation-time approximation.", "Our own correction for the longest sound waves, which phono3py's mesh samples poorly, gives 13% of the conductivity.", "The grains' walls are taken to scatter every phonon. The conductivity in grains includes 0.17 W/(m K) of tunnelling, which was calculated again with the walls' scattering added to the modes' widths. The values by axis within one grain include tunnelling.", "By the fitted force constants, the lowest optical mode at Γ is 78 cm⁻¹, with 51% of its kinetic energy on Se (29% on Se2 and 22% on Se1), 36% on Ga and 12% on Cr; and the lowest mode of the waves that double the cell, at q = (0, 0, 3/2), is 44 cm⁻¹, moving the atoms mostly perpendicular to c, with 69% of its kinetic energy on Se (45% on Se2 and 24% on Se1) and 22% on Cr. A mode can be low because its atoms are heavy, so these shares needn't show which atom is held most loosely.", "A separate calculation of its harmonic spectrum, by frozen waves, found no imaginary mode at its own wavevectors.", "The remaining notes are on the crystal's structure and ground state.", "Without a U, the gap in r²SCAN of a compound with moments on an open d shell can be several times too narrow."]}, "run_times": {"this_property": ["Drawing of randomly displaced supercells: 1 s on 4 vCPUs (AMD EPYC).", "r²SCAN single point, 50 runs (spin-polarised): from 45 s (84 atoms, 6 k-points) to 4.4 min (112 atoms, 2×2×2 k-mesh) on 16 vCPUs (AMD EPYC), summing to 1.8 h.", "PBEsol+U single point, 6 runs (28 atoms, 25 k-points, spin-polarised): 21 to 62 s each on 4 vCPUs (AMD EPYC), summing to 3.5 min.", "PBEsol+U single point, 2 runs (28 atoms, spin-polarised): 18 s (64 k-points) and 20 s (128 k-points) on 16 vCPUs (AMD EPYC).", "PBEsol+U search for the lowest filling of the orbitals (28 atoms, 4 k-points, spin-polarised, light settings): 15 s on 4 vCPUs (AMD EPYC).", "PBEsol+U relaxation (28 atoms, 32 k-points, spin-polarised, 5 steps): 21 s on 16 vCPUs (AMD EPYC).", "PBEsol+U single point with band energies, 2 runs (28 atoms, 64 k-points, spin-polarised): 13 s (bands at 3 k-points) and 43 s (bands at 39 k-points) on 16 vCPUs (AMD EPYC).", "PBEsol+U DFPT permittivity and Born charges with their ground state (28 atoms, 64 k-points, 128-point k-mesh for the density and further k-points of its own for the field's response, spin-polarised): 3.3 min on 32 vCPUs (Intel Xeon).", "phono3py and FourPhonon, phonon Boltzmann transport with three-phonon scattering and randomly sampled four-phonon processes, after a fit of force constants to given forces (14 atoms, 729 three-phonon q-points): 5.8 min on 16 vCPUs (AMD EPYC).", "Together these used 32 vCPU-hours."]}}